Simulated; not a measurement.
{"formula": "V4C2PS", "space_group": "P-6m2", "property": "Bader charges", "method": {"name": "r²SCAN, with Bader's analysis of the density", "program": "our DFT code", "known_error": "In our tests on over 100 crystals, our DFT code's and VASP's mean charges of an element differed by 0.01 e in the median, and by about 0.3 e at most, in perchlorates, where our DFT code's match a calculation with all the electrons."}, "notes": ["Sites are numbered by element in the order of the structure's list, and are given only where an element's atoms differ by 0.05 e or more.", "A Bader charge is not an oxidation state: in a salt it's usually smaller, and in an alloy it also counts how the atoms share the space.", "Our own script averages the atoms' charges, and gives any maximum of the density on a bond between two like atoms of a non-metal or metalloid to those atoms.", "Electrons between the atoms, as in an electride, count as an atom's unless the density has a maximum there."], "caution": "The crystal's structure or ground state is in some doubt; see the notes after the results.", "structure": {"cell": {"a": 3.092, "c": 10.736}, "sites": [["V", "2g", 0, 0, 0.3449], ["V", "2h", "1/3", "2/3", 0.1525], ["C", "2i", "2/3", "1/3", 0.2507], ["P", "1a", 0, 0, 0], ["S", "1d", "1/3", "2/3", 0.5]], "relaxed_in": "r²SCAN", "starting_structure": "a calculated one from the Open Quantum Materials Database"}, "values": {"mean_charges_e": {"V": 1.42, "C": -1.74, "P": -1.07, "S": -1.13}, "charges_of_unlike_sites_e": {"V1": 1.45, "V2": 1.39}, "mean_basin_volumes_Å3": {"V": 8.3, "C": 11.0, "P": 16.9, "S": 17.0}}, "ground_state": {"method": "r²SCAN", "program": "our DFT code", "energy_above_hull_meV_per_atom": 65, "magnetic_order": "ferromagnetic", "kind_of_order_is_decided_in_this_method": false}, "notes_on_the_results": {"notes": ["The remaining notes are on the crystal's structure and ground state.", "DFT often gives a metal weak moments that the real one lacks, so this one's may not be real."]}, "run_times": {"this_property": ["Our DFT code, r²SCAN single point with Bader charges (8 atoms, 1,280 k-points, spin-polarised): 1.8 min on 4 vCPUs (AMD EPYC)."]}}